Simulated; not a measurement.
{"formula": "PbS", "space_group": "Fm-3m", "property": "the optical frequencies, with the atoms that move in each", "method": {"name": "lattice dynamics at Γ, starting from the crystal as relaxed in RPBE", "program": "our DFT code", "run_in": "RPBE", "as_run": ["Our DFT code calculated the vibrations at Γ by perturbation theory in RPBE, for the relaxed crystal."], "by_quantity": ["highest phonon at Γ without LO–TO splitting: RPBE; negative for an imaginary frequency, so the structure is unstable in this method"], "in_general": "The harmonic frequencies at the zone centre of the primitive cell are calculated in the ground state's own method and magnetic order, for a metal or an insulator. They leave out the longitudinal shift, anharmonicity and the rest of the zone, so they can't show that a crystal is stable. Against 15 or more crystals' measurements, r²SCAN's and HSE06's highest frequency was typically 2 or 3% off, more if soft. Our DFT code gives the force constants, or VASP the forces on displaced atoms, from which our own scripts take them. The scripts impose the crystal's symmetry and the acoustic sum rule, and find the modes.", "caveats": ["An imaginary frequency means that in RPBE the crystal would distort along that vibration."]}, "notes": ["Our DFT code calculated the vibrations at Γ by perturbation theory in RPBE, for the relaxed crystal."], "caution": "Some of these results are doubtful; see the notes after them.", "values": {"lowest_optical_vibration_at_Γ_in_cm⁻¹": -27, "highest_vibration_at_Γ_without_the_longitudinal_shift_in_cm⁻¹": -27}, "structure": {"cell": {"a": 6.083}, "sites": [["Pb", "4a", 0, 0, 0], ["S", "4b", 0.5, 0.5, 0.5]], "relaxed_in": "RPBE", "starting_structure": "a measured one from the Crystallography Open Database"}, "notes_on_the_results": {"notes": ["Optical vibrations at Γ in cm⁻¹: 27i (×3). Its kinetic energy is 87% S and 13% Pb. In a polar crystal these are the transverse frequencies.", "An imaginary frequency means that in RPBE the crystal would distort along that vibration. Moving the atoms along the vibration at 27i cm⁻¹ would lower the space group to I4mm, R3m or Imm2, or further, depending on how its components are combined.", "With an imaginary vibration, no element's frequency in step with its copies is given, nor the root mean square of all."]}, "run_times": {"this_calculation": ["Our DFT code, RPBE DFPT Γ-point phonons with their ground state, 2 runs (2 atoms): 3 s (9×9×9 k-mesh) and 12 s (14×14×14 k-mesh) on 4 vCPUs (Intel Xeon)."]}}